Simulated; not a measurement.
{"formula": "Rb3KCd2H8", "space_group": "P-3m1", "property": "orbital make-up of the electronic states", "method": {"name": "r²SCAN, with Löwdin's projections of the states", "program": "our DFT code", "known_error": "In our tests on 61 crystals, our DFT code and VASP agreed within 0.05 eV on a centre and 1 point on a share nine times in ten, but another choice of orbitals often changes a share by 10 to 60% of itself, and typically moves a centre by 0.1 eV, or by 0.3 for an early metal's d and 0.7 for a metal's p."}, "notes": ["Our DFT code projects the states on free atoms' orbitals, made orthogonal by Löwdin's method, and our own script averages over energy, so counts and shares are approximate.", "A shell's centre is the mean energy of the middle 80% of its filled states, over all its element's atoms, and its marks are the means around their 10% and 90% points. Its count includes its share of the bonds, so a formally empty shell has one too.", "In our tests against measurement (in arXiv:1505.05245 and arXiv:2007.11150), r²SCAN put the d states of Zn and Cd 1.6 to 3.2 eV too high.", "The shares of the highest filled and the lowest empty state are means over any states that are degenerate with them. Those within 0.3 eV can differ, since a flatter band nearby can outweigh that state.", "These states are calculated without spin–orbit coupling, which would split Rb 4p.", "The remaining notes are on the crystal's structure and ground state.", "The gap in r²SCAN is typically 20 to 30% too narrow, by our tests."], "caution": "Some of these results are doubtful; see the notes after them.", "structure": {"cell": {"a": 6.36, "c": 8.262}, "sites": [["Rb", "1a", 0, 0, 0], ["Rb", "2d", "1/3", "2/3", 0.3254], ["K", "1b", 0, 0, 0.5], ["Cd", "2d", "1/3", "2/3", 0.7837], ["H", "2d", "1/3", "2/3", -0.0013], ["H", "6i", 0.1793, 0.8207, 0.6974]], "relaxed_in": "r²SCAN", "starting_structure": "a calculated one from the Alexandria database"}, "values": {"filled_shells": {"Rb 4p": {"electrons_per_atom": 6.0, "centre_eV": -10.32, "lower_mark_eV": -10.4, "upper_mark_eV": -10.2}, "K 3p": {"electrons_per_atom": 6.0, "centre_eV": -12.77, "lower_mark_eV": -12.8, "upper_mark_eV": -12.7}, "Cd 4d": {"electrons_per_atom": 10.0, "centre_eV": -6.67, "lower_mark_eV": -6.9, "upper_mark_eV": -6.1}, "H 1s": {"electrons_per_atom": 1.6, "centre_eV": -1.12, "lower_mark_eV": -4.6, "upper_mark_eV": -0.3}}, "shares_within_0.3_eV_of_the_valence_band_top_percent": {"H 1s": 86, "Cd 4d": 6, "the rest": 9}, "shares_within_0.3_eV_of_the_conduction_band_bottom_percent": {"H 1s": 4, "the rest": 96}, "shares_of_the_highest_filled_state_percent": {"H 1s": 86, "Cd 4d": 6, "the rest": 9}, "shares_of_the_lowest_empty_state_percent": {"H 1s": 1, "the rest": 99}}, "ground_state": {"method": "r²SCAN", "program": "our DFT code", "energy_above_hull_meV_per_atom": 22, "magnetic_order": "none"}, "notes_on_the_results": {"notes": ["Energies are from the valence-band top, and states are counted down to −12 eV, or −17 for Rb 4p, K 3p and Cd 4d. A shell may have gaps between its marks, so its centre is a mean and needn't be a level. Weight in a distant band can pull a mark far out, and the centre too.", "The highest energy at which Rb 4p holds most of the states is −10.16 eV, and the next band begins 3.25 eV above that. The highest energy at which K 3p holds most of the states is −12.71 eV, and the next band begins 2.25 eV above that.", "The rest of the states lies in shells that aren't named, such as most elements' outer s, or in no orbital, as between the atoms. At the conduction-band bottom it is so large that the named shells are a poor description. Most metals' empty p shells aren't projected on, so their neighbours' counts and shares take in part of that weight."]}, "run_times": {"this_property": ["Our DFT code, r²SCAN single point with density of states (14 atoms, 75 k-points, 700-point k-mesh for the density of states): 15 s on 16 vCPUs (Intel Xeon)."]}}